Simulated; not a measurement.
{"material": "amorphous Ge₄₈Se₄₀Te₁₂", "nominal_atomic_percent": {"Ge": 48.0, "Se": 40.0, "Te": 12.0}, "how_its_cells_were_made": "A learned potential (a NEP) cooled 6 melts of about 100 atoms (starting temperature 1200 K) at 0.7 K/ps, under 0.3 GPa, and another, PET-MAD, annealed them. VASP, in r²SCAN+rVV10 without spin, then relaxed each glass's atoms and volume at 0 K. The melts were cooled under a load, which was chosen to bring six trial glasses near their measured densities. So fast a quench leaves more disorder than a real glass has, and the composition may really crystallise or unmix.", "cell": "Number 1 of 6. One cell's values scatter about the glass's.", "atoms_in_the_cell": {"Ge": 48, "Se": 40, "Te": 12}, "structure": {"method": "A learned potential's quench, last relaxed in r²SCAN+rVV10 by our DFT code.", "cubic_cell_side_angstrom": 14.043, "positions_angstrom": {"Ge": [[1.21, 1.33, 5.0], [7.17, 2.3, 2.9], [3.29, 11.92, 2.31], [1.06, 3.1, 9.89], [10.36, 9.23, 6.46], [1.71, 4.93, 0.9], [3.66, 3.56, 13.89], [10.33, 3.44, 4.95], [0.98, 8.59, 0.86], [1.77, 12.71, 13.13], [7.84, 11.25, 3.69], [10.88, 7.44, 8.28], [13.32, 7.04, 4.23], [9.9, 9.63, 11.1], [11.41, 1.22, 5.75], [6.48, 6.79, 13.6], [9.5, 3.34, 2.56], [12.69, 5.7, 0.77], [11.62, 5.62, 5.35], [3.34, 3.74, 6.5], [5.04, 4.83, 10.75], [3.97, 4.02, 4.0], [13.18, 11.67, 1.49], [10.28, 6.0, 11.4], [6.64, 2.65, 13.19], [6.28, 12.19, 6.93], [0.6, 11.14, 11.66], [0.24, 8.07, 7.78], [3.83, 9.54, 9.21], [4.15, 0.47, 3.56], [4.77, 9.42, 5.16], [13.96, 12.07, 9.35], [10.11, 12.09, 11.69], [7.76, 10.35, 0.07], [9.92, 13.16, 5.83], [3.04, 5.78, 7.85], [9.11, 0.37, 0.68], [6.01, 7.91, 2.04], [2.36, 0.57, 11.75], [3.75, 13.01, 8.41], [11.47, 2.81, 13.25], [3.62, 9.27, 13.71], [10.4, 3.61, 8.35], [1.47, 5.77, 4.31], [3.66, 2.9, 9.91], [10.74, 0.26, 9.04], [7.81, 6.26, 6.5], [7.23, 11.6, 9.28]], "Se": [[11.78, 8.17, 10.5], [9.77, 7.18, 5.09], [4.11, 5.89, 12.81], [5.6, 2.22, 4.75], [2.73, 13.64, 5.44], [0.48, 13.64, 0.8], [2.47, 6.84, 2.24], [7.64, 13.83, 5.74], [3.88, 11.8, 13.89], [9.4, 8.67, 13.19], [8.28, 3.83, 6.16], [7.94, 12.87, 11.2], [13.78, 4.12, 2.17], [13.15, 0.58, 4.19], [7.13, 10.07, 5.93], [8.18, 9.35, 9.48], [8.92, 1.7, 9.05], [5.85, 8.99, 12.64], [10.36, 11.51, 4.18], [1.28, 2.59, 12.41], [10.66, 1.2, 2.24], [7.26, 4.32, 11.42], [11.78, 13.72, 11.12], [9.1, 1.87, 12.86], [12.69, 5.87, 7.56], [4.92, 11.53, 10.26], [2.31, 2.19, 3.02], [0.33, 5.95, 13.18], [4.82, 2.44, 7.88], [9.13, 5.89, 8.98], [1.02, 3.01, 6.66], [1.46, 0.06, 9.56], [10.28, 12.18, 8.02], [8.25, 9.0, 2.25], [12.55, 1.23, 7.86], [5.09, 10.23, 2.72], [10.56, 5.04, 0.09], [13.12, 10.32, 13.32], [4.62, 1.08, 11.2], [2.18, 7.43, 6.26]], "Te": [[5.63, 6.87, 4.49], [11.92, 3.93, 10.76], [10.29, 12.13, 0.26], [1.93, 10.93, 7.79], [1.45, 5.83, 9.88], [13.03, 9.27, 5.63], [1.22, 10.36, 2.9], [2.21, 9.08, 11.38], [12.37, 8.0, 1.96], [5.39, 6.5, 8.76], [6.66, 0.07, 1.53], [6.04, 4.25, 1.5]]}}, "density": {"method": "The volume that VASP's r²SCAN+rVV10 gave after the learned potential's quench.", "known_error": "It was about 4% under the measured density in 32 chalcogenide glasses and films.", "g_per_cm3": 4.9}, "thermal_conductivity": {"method": "Calculated by the harmonic theory of Allen and Feldman, in r²SCAN+rVV10 without spin, by our plane-wave PAW DFT code. That relaxed the cell's atoms again at its volume, to 0.003 eV/Å, and found its force constants by perturbation theory, at 300 eV and Γ. They were interpolated to 4×4×4 wavevectors, with the long-ranged forces of the Born charges. A mode's diffusivity sums its couplings to the others by the heat flux, and we gave that sum's delta function a Gaussian's standard deviation of 0.39 meV, which is four spacings of the lower half of the modes. The modes have Bose–Einstein statistics, and the structure is frozen at every temperature. Anharmonicity, the long free paths of sound waves, any electrons' heat and a film's interfaces are left out.", "known_error": "It usually reads low, and it failed its check on changes. For about 35 chalcogenide glasses and films at room temperature, it gave a median of about 0.75 of the measured value, and 0.6 to 1.15 for eight in ten. Most bulk selenides read about 0.7, as did Ge₂Sb₂Te₅, the best-measured film, while one laboratory's films and two Te-rich glasses mostly read high. It followed the changes among bulk Ge–Ga–Se glasses, but among like tellurides it did worse than assuming none. Other temperatures are unchecked, and many such glasses soften or crystallise below 600 K.", "cautions": ["Some of these results are doubtful; see the notes after them."], "at_300_k_w_per_m_k": 0.188, "along_x_y_and_z_at_300_k_w_per_m_k": [0.168, 0.199, 0.198], "by_temperature_w_per_m_k": {"100 K": 0.169, "150 K": 0.18, "200 K": 0.185, "250 K": 0.187, "300 K": 0.188, "400 K": 0.19, "500 K": 0.19, "600 K": 0.19}, "notes_on_the_results": {"cautions": ["In this cell, some interpolated modes away from Γ are imaginary, and are left out.", "In this cell, halving or doubling the Gaussian changes the value at 100 K by 12%."]}}, "dielectric_response": {"method": "Perturbation theory in r²SCAN+rVV10 by our DFT code, on one shifted k-point, with the ions' part from the harmonic modes at Γ. One soft mode can dominate that part in a cell.", "known_error": "These weren't checked against measurements, and defect levels in a quenched cell's gap can inflate them. In 99 chalcogenide cells the electronic constant was a median 6% above that of a method in VASP, and the static one 9%. In this cell, the program warned that the k-points may be too few for this response.", "electronic_dielectric_constant": 11.7, "static_dielectric_constant": 23.2, "mean_born_charges_e": {"Ge": 2.14, "Se": -2.04, "Te": -1.74}}, "run_times": ["r²SCAN+rVV10 relaxation, perturbation theory with a field and Allen–Feldman sums in our DFT code (100 atoms): 946 s on 16 vCPUs (AMD EPYC)."]}